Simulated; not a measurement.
{"formula": "Ba2Pb", "space_group": "Pnma", "property": "dielectric response", "method": {"name": "r²SCAN perturbation theory, at 0 K", "program": "dft", "known_error": "In our tests against measurements, in r²SCAN, electronic permittivities were typically 5% off (81 crystals)."}, "notes": ["The remaining notes are on the crystal's structure and ground state.", "The ground state's two gaps alone don't show whether spin–orbit coupling has inverted the bands.", "Without spin–orbit coupling, the gap in r²SCAN of a compound of Pb, Bi or Po can be far wider than the real one, as it is in PbTe and Bi₂Te₃."], "caution": "Some of these results are doubtful; see the notes after them.", "structure": {"cell": {"a": 8.855, "b": 5.741, "c": 10.702}, "sites": [["Ba", "4c", 0.0184, 0.25, 0.1791], ["Ba", "4c", 0.1547, 0.25, 0.5806], ["Pb", "4c", 0.2491, 0.25, 0.8995]], "relaxed_in": "r²SCAN", "starting_structure": "a calculated one from the Materials Project"}, "values": {"static_permittivity": null, "electronic_permittivity": null, "ionic_permittivity": null, "refractive_index": null, "principal_refractive_indices": null, "birefringence": null, "reflectance_below_the_gap": null, "electronic_polarisability_Å3_per_formula_unit": null, "static_permittivity_tensor": null, "electronic_permittivity_tensor": null, "born_charges_e": null, "infrared_active_frequencies_cm-1": null, "permittivity_that_each_adds": null, "other_optical_frequencies_cm-1": null, "highest_polar_longitudinal_frequency_cm-1": null}, "ground_state": {"method": "r²SCAN", "program": "dft", "energy_above_hull_meV_per_atom": 0, "magnetic_order": "none"}, "notes_on_the_results": {"notes": ["The k-mesh may be coarse for the vibrations. It wasn't refined further, since a small error in their forces would change the static permittivity by under 4%.", "The numbers that follow are only as calculated, and are too unsure to count as results. In r²SCAN the least direct gap is only 0.26 eV, under our limit of 0.3 eV, below which the response to a field may not be converged.", "Electronic permittivity ε∞, with the ions held: 18.42 along a, 18.16 along b and 16.52 along c, with a mean of 17.70. Well below the gap and above the vibrations, the mean gives a refractive index of 4.207, and the birefringence is 0.227. The least direct gap is only 0.26 eV in r²SCAN, whose gaps are usually too narrow, and spin–orbit coupling is left out, so the electronic permittivity and the figures that follow from it may be far off.", "Born charges in e, as means over directions: Ba1 +2.43 (principal values +2.17, +2.28 and +2.82), Ba2 +1.56 (principal values +1.39, +1.51 and +1.80), Pb −3.99.", "Static permittivity, with the ions free and the cell held: 31.5 along a, 34.1 along b and 25.5 along c, with a mean of 30.4. Of the 12.7 that the ions add to the mean permittivity, 4.87 comes from the vibration at 56 cm⁻¹ (kinetic energy 64% Ba and 36% Pb), 2.29 from that at 59 cm⁻¹ (71% Ba and 29% Pb) and 1.25 from that at 74 cm⁻¹ (64% Ba and 36% Pb). The lowest vibration that adds 0.1 or more is at 37 cm⁻¹ (55% Ba and 45% Pb), and adds 0.49. The polar vibrations' mean frequency, weighted by what each adds and taken over inverse squares, is 58 cm⁻¹.", "Optical vibrations at Γ, without the longitudinal shift, run from 30 to 99 cm⁻¹, and number 33. The lowest optical vibration's kinetic energy is 53% Pb and 47% Ba, and the highest one's 86% Ba and 14% Pb. With the field that a long polar wave brings, the highest frequency in any direction is 100 cm⁻¹, and that vibration's kinetic energy is 55% Ba and 45% Pb.", "Spin–orbit coupling may invert the bands, and these values, which leave it out, could then be far off."]}, "run_times": {"this_property": ["r²SCAN DFPT Γ-point phonons, permittivity and Born charges with their ground state (12 atoms, 90 k-points, further k-points of its own for the field's response): 2.8 min on 16 vCPUs (AMD EPYC)."]}}